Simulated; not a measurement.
{"formula": "La4ZnAl", "space_group": "C2/m", "property": "Bader charges", "method": {"name": "r²SCAN, with Bader's analysis of the density", "program": "our DFT code", "known_error": "In our tests on over 100 crystals, our DFT code's and VASP's mean charges of an element differed by 0.01 e in the median, and by about 0.3 e at most, in perchlorates, where our DFT code's match a calculation with all the electrons."}, "notes": ["A Bader charge is not an oxidation state: in a salt it's usually smaller, and in an alloy it also counts how the atoms share the space.", "Our own script averages the atoms' charges, and gives any maximum of the density on a bond between two like atoms of a non-metal or metalloid to those atoms.", "Electrons between the atoms, as in an electride, count as an atom's unless the density has a maximum there.", "The remaining notes are on the crystal's structure and ground state.", "r²SCAN can give a metal moments that are too large, or that the real one lacks, and can choose the wrong order."], "values": {"mean_charges_e": {"La": 0.67, "Zn": -1.28, "Al": -1.4}, "mean_basin_volumes_Å3": {"La": 30.7, "Zn": 28.9, "Al": 33.0}}, "structure": {"cell": {"a": 12.752, "b": 3.889, "c": 7.833, "beta": 107.84}, "sites": [["La", "4i", 0.3557, 0, 0.6829], ["La", "4i", 0.3594, 0, 0.1747], ["Zn", "2a", 0, 0, 0], ["Al", "2c", 0, 0, 0.5]], "relaxed_in": "r²SCAN", "starting_structure": "a calculated one from the Alexandria database"}, "ground_state": {"method": "r²SCAN", "program": "our DFT code", "energy_above_hull_meV_per_atom": 32, "magnetic_order": "ferromagnetic"}, "run_times": {"this_property": ["Our DFT code, r²SCAN single point with Bader charges (6 atoms, 648 k-points, spin-polarised): 40 s on 16 vCPUs (AMD EPYC)."]}}